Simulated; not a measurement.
{"formula": "AcIn(PO4)2", "space_group": "P-3", "property": "effective masses", "method": {"name": "r²SCAN without spin–orbit coupling or phonons, as the bare bands' conductivity masses, averaged over each edge's carriers at 300 K", "program": "The DFT code and BoltzTraP2 26.3.1", "known_error": "In our tests against HSE06 with spin–orbit coupling, r²SCAN's mean masses were 8% off for the electrons of 12 semiconductors and 13% off for the holes of nine, which were mostly too light."}, "notes": ["A carrier's mass is the harmonic mean over directions.", "The distance to the next band is the least at one k-point, among the states within 0.1 eV of the edge.", "Spin–orbit coupling on its heavy atoms can change the masses markedly.", "The remaining notes are on the crystal's structure and ground state.", "The gap in r²SCAN is typically 20 to 30% too narrow, by our tests."], "structure": {"cell": {"a": 5.003, "c": 7.397}, "sites": [["In", "1a", 0, 0, 0], ["Ac", "1b", 0, 0, 0.5], ["P", "2d", "1/3", "2/3", 0.2558], ["O", "2d", "1/3", "2/3", 0.4636], ["O", "6g", 0.0784, 0.3466, 0.1938]], "relaxed_in": "r²SCAN", "starting_structure": "a calculated one from the Alexandria database"}, "values": {"electron_mass_mₑ": 0.52, "electron_masses_by_direction_mₑ": {"in the ab plane": 0.53, "along c": 0.5}, "electron_density_of_states_mass_mₑ": 0.51, "effective_density_of_conduction_states_at_300_K_per_cm3": 9e+18, "conduction_bottom_at": "Γ", "distance_to_the_next_conduction_band_eV": 2.45, "hole_mass_mₑ": 2.3, "hole_masses_by_direction_mₑ": {"in the ab plane": 2.4, "along c": 2.1}, "hole_density_of_states_mass_mₑ": 4.2, "effective_density_of_valence_states_at_300_K_per_cm3": 2.2e+20, "valence_top_at": "A", "distance_to_the_next_valence_band_eV": 0.0}, "ground_state": {"method": "r²SCAN", "program": "dft", "energy_above_hull_meV_per_atom": 30, "magnetic_order": "none"}, "notes_on_the_results": {"notes": ["Two bands meet at the valence top, to within 5 meV."]}, "run_times": {"this_property": ["r²SCAN single point with band energies (12 atoms, 75 k-points, bands at 68 k-points): 21 s on 4 vCPUs (Intel Xeon).", "r²SCAN single point with band energies, 4 runs (12 atoms, 75 k-points): from 6 s (bands at 292 k-points) to 24 s (bands at 320 k-points) on 16 vCPUs, summing to 60 s.", "BoltzTraP2, band interpolation and Boltzmann transport (12 atoms, 5 bands, 444 irreducible k-points): 9 s on 4 vCPUs (AMD EPYC).", "Together these used 18 vCPU-minutes."]}}